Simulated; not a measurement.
{"material": "amorphous Si₀.₆La₀.₄O₁.₈ on monolayer MoTe₂", "family": "amorphous insulators on monolayer channels", "design": {"channel": "MoTe2", "host": "Si", "guest": "La", "share": 0.4, "nitrogen": 0}, "what": "one periodic stack of amorphous Si₀.₆La₀.₄O₁.₈ and monolayer MoTe₂, with two interfaces", "formula": "La20Mo12H8O94Si30Te24", "method": "A stack is periodic, with one perfect trigonal prismatic sheet of 12 formula units between the two faces of a film of the insulator. The film was melted and quenched alone by the learned potential PET-MAD, with every mass set to 25 u, and four hydrogens on each face, which extra anions balance (two H₂O in an oxide). Restraints kept it within 21 Å, the anions apart, and each hydrogen on an anion near its face. That potential, with D3's dispersion, laid the sheet on the film and set the stack's height. Then r²SCAN+rVV10 relaxed its atoms for up to about eight steps at Γ, and r²SCAN at one other k-point lined up the sheet and the film's middle by the potentials at their atoms. The insulator's edges are medians over 6 cells of the glass alone, which PET-MAD quenched and r²SCAN relaxed. They are from PBE0 with 1/ε∞ of exact exchange, in one snapshot of PET-MAD's zero-point and 300 K vibrations. The sheet is cut from the 2H crystal, as r²SCAN+rVV10 relaxes that. Its edges are the free sheet's in HSE06, each moved as spin–orbit coupling moves r²SCAN's. The code is our DFT code, but for the crystal, the spin–orbit shifts and the glass's ε∞, which are VASP's.", "check_against_measurements": {"summary": "This method failed its check, against 20 barriers for holes by photoemission on MoS₂ and WS₂ of one or more layers. A change of insulator was 1.31 eV off (root mean square), where 0.5 was allowed and predicting no change gives 1.28. The values were 1.0 eV off, and the worst, one each of TiO₂ and ZnO, 2.5 eV. Three changes of channel on silica were 0.95 eV off, against 0.57. Six conduction edges by internal photoemission were from 0.4 eV too low to 1.4 eV too high. These figures are from before hydrogen was tethered to the anions in the melt. The channel's gap, which the barrier for electrons subtracts, is unchecked, as are the density, the permittivity and the bonds.", "properties": {}}, "caveats": ["The barriers rest on the dipoles of the film's faces, which the potential and the assumed amount of hydrogen set, and the standard errors leave that out. The potential feels no long-range field, and nothing keeps a film unpolarised. So a stack's barriers are for the film's middle, between faces whose own can differ by 2 eV. An insulator that is grown on a sheet may meet it quite differently, and its screening of the sheet's gap isn't included.", "A stack has a gap if r²SCAN gives it over 0.3 eV at its one k-point. The others are averaged in, and the mean is unsound if they are the majority.", "By our own rule, a cell is partly crystallised if its cations' strongest Bragg peak is over half a perfect crystal's. Glassy ones have 0.15 to 0.4 of it, and some lie between.", "The hybrid's gaps of these glasses can miss those of real films by about 2 eV either way. Silica's is 9.9 eV against a measured 8.9 (Afanas'ev and Stesmans, 2000).", "The quick quench leaves defects in some films, such as molecules of water, or silicon with under four anions."], "against_photoemission": "This very pair wasn't compared. In the check's SiO₂ on multilayer MoTe₂, the insulator's conduction edge over the channel's valence edge is 0.28 eV below one group's measured value. This design may miss by another amount.", "this_stack": {"electron_barrier_ev": 2.42, "hole_barrier_ev": 3.561, "r2scan_gap_at_one_k_point_ev": 1.531}, "mean_of_all_stacks": {"electron_barrier_ev": 2.613, "hole_barrier_ev": 3.368, "percent_with_a_gap": 100.0}, "partly_crystallised": false, "strongest_bragg_peak_of_the_cations": 0.134, "closest_pair_across_without_hydrogen": {"atoms": "Te–O", "angstrom": 3.18}, "hydrogens_on_no_anion": 0, "oxygens_with_two_or_more_hydrogens": 0, "silicons_with_under_four_anions": 0, "quench_ps": 14.4, "structure_from_learned_potential": {"lattice_angstrom": [[12.271, 0.0, 0.0], [-6.135, 10.627, 0.0], [0.0, 0.0, 27.693]], "sites_fractional": [["Mo", 0.1733, 0.6555, 0.0511], ["Te", 0.8409, 0.3231, 0.9875], ["Te", 0.8402, 0.3221, 0.117], ["Mo", 0.3408, 0.9905, 0.0517], ["Te", 0.0061, 0.656, 0.9871], ["Te", 0.0091, 0.6571, 0.1169], ["Mo", 0.1729, 0.1547, 0.053], ["Te", 0.8408, 0.8227, 0.9873], ["Te", 0.8414, 0.8238, 0.1171], ["Mo", 0.3402, 0.4906, 0.0528], ["Te", 0.0076, 0.1559, 0.9873], ["Te", 0.0063, 0.1558, 0.1172], ["Mo", 0.5089, 0.8231, 0.0505], ["Te", 0.1738, 0.4885, 0.987], ["Te", 0.173, 0.4907, 0.117], ["Mo", 0.5073, 0.3231, 0.0531], ["Te", 0.1736, 0.9896, 0.9875], ["Te", 0.1748, 0.9886, 0.1173], ["Mo", 0.6746, 0.6567, 0.0527], ["Te", 0.3383, 0.3219, 0.9891], ["Te", 0.3401, 0.3233, 0.1174], ["Mo", 0.8406, 0.9898, 0.052], ["Te", 0.5073, 0.6537, 0.987], ["Te", 0.5077, 0.658, 0.1167], ["Mo", 0.6737, 0.1563, 0.052], ["Te", 0.3406, 0.8233, 0.9864], ["Te", 0.342, 0.822, 0.1142], ["Mo", 0.8415, 0.4897, 0.0528], ["Te", 0.5074, 0.1577, 0.9872], ["Te", 0.5067, 0.1554, 0.1171], ["Mo", 0.0078, 0.8233, 0.0524], ["Te", 0.6754, 0.4899, 0.9884], ["Te", 0.6745, 0.4899, 0.1174], ["Mo", 0.0074, 0.3229, 0.0523], ["Te", 0.6753, 0.991, 0.9864], ["Te", 0.6729, 0.9887, 0.1162], ["Si", 0.7296, 0.673, 0.7512], ["O", 0.6073, 0.5919, 0.7184], ["Si", 0.0727, 0.4757, 0.325], ["La", 0.9309, 0.1356, 0.3894], ["O", 0.1428, 0.6223, 0.5125], ["Si", 0.9752, 0.0487, 0.6164], ["O", 0.0753, 0.7013, 0.6222], ["O", 0.6459, 0.2241, 0.4893], ["Si", 0.1414, 0.753, 0.5053], ["La", 0.3266, 0.6356, 0.5504], ["O", 0.2579, 0.9453, 0.6403], ["O", 0.5102, 0.8493, 0.5057], ["O", 0.8032, 0.5915, 0.7583], ["O", 0.3005, 0.2041, 0.8544], ["O", 0.6101, 0.4039, 0.4473], ["O", 0.2452, 0.5653, 0.6886], ["La", 0.6078, 0.0088, 0.3465], ["O", 0.7571, 0.355, 0.739], ["O", 0.6112, 0.8861, 0.787], ["La", 0.9206, 0.3784, 0.6182], ["O", 0.3127, 0.762, 0.6266], ["O", 0.781, 0.1234, 0.8179], ["O", 0.7742, 0.4273, 0.5949], ["La", 0.4283, 0.9777, 0.4891], ["O", 0.3006, 0.8625, 0.2175], ["O", 0.7316, 0.9799, 0.4028], ["O", 0.3481, 0.4388, 0.8424], ["O", 0.1265, 0.13, 0.6058], ["O", 0.0374, 0.3836, 0.2767], ["La", 0.2931, 0.4009, 0.3581], ["O", 0.2341, 0.8379, 0.5527], ["O", 0.5571, 0.7892, 0.5848], ["O", 0.7208, 0.5985, 0.5573], ["O", 0.0362, 0.7944, 0.7032], ["O", 0.7161, 0.0114, 0.5559], ["Si", 0.8005, 0.2916, 0.4893], ["Si", 0.5454, 0.2745, 0.4751], ["La", 0.5746, 0.9638, 0.6368], ["O", 0.2168, 0.4327, 0.5053], ["O", 0.6492, 0.0941, 0.7393], ["O", 0.8227, 0.1449, 0.3222], ["La", 0.5402, 0.2402, 0.6018], ["O", 0.1646, 0.0634, 0.7791], ["Si", 0.0391, 0.4402, 0.7992], ["O", 0.4372, 0.6408, 0.7868], ["O", 0.821, 0.8082, 0.7245], ["Si", 0.4128, 0.348, 0.8432], ["Si", 0.952, 0.6041, 0.3693], ["O", 0.6097, 0.4673, 0.6368], ["Si", 0.2191, 0.8199, 0.6115], ["Si", 0.7395, 0.5374, 0.6052], ["O", 0.2959, 0.7989, 0.7197], ["O", 0.5165, 0.3976, 0.8863], ["O", 0.2348, 0.8321, 0.4615], ["O", 0.5357, 0.208, 0.6966], ["O", 0.9713, 0.3561, 0.8485], ["O", 0.3222, 0.0582, 0.2631], ["O", 0.181, 0.8472, 0.3035], ["O", 0.6813, 0.7104, 0.8001], ["O", 0.9475, 0.9415, 0.3634], ["O", 0.4643, 0.9008, 0.4123], ["Si", 0.4251, 0.151, 0.3816], ["La", 0.2714, 0.7834, 0.3725], ["O", 0.1358, 0.4666, 0.6067], ["La", 0.6122, 0.4285, 0.3596], ["Si", 0.2051, 0.0634, 0.8346], ["O", 0.7252, 0.8986, 0.6608], ["O", 0.5564, 0.5862, 0.3943], ["Si", 0.8286, 0.9324, 0.701], ["O", 0.44, 0.1599, 0.4422], ["La", 0.256, 0.2372, 0.5186], ["O", 0.9455, 0.1117, 0.5078], ["O", 0.5601, 0.7627, 0.8671], ["Si", 0.3183, 0.4989, 0.7947], ["O", 0.9245, 0.1496, 0.6027], ["O", 0.0615, 0.6277, 0.4076], ["La", 0.1524, 0.0276, 0.3316], ["O", 0.5624, 0.1874, 0.3613], ["Si", 0.5879, 0.6544, 0.3401], ["La", 0.948, 0.9116, 0.502], ["O", 0.831, 0.7642, 0.4295], ["Si", 0.2421, 0.2241, 0.6412], ["O", 0.8416, 0.2493, 0.5421], ["O", 0.972, 0.5294, 0.3244], ["O", 0.4502, 0.5977, 0.4937], ["Si", 0.3073, 0.9153, 0.2724], ["O", 0.8258, 0.026, 0.7428], ["O", 0.7441, 0.713, 0.3368], ["Si", 0.867, 0.7911, 0.3725], ["O", 0.4846, 0.3532, 0.7943], ["O", 0.2764, 0.9797, 0.8272], ["Si", 0.9756, 0.6855, 0.6647], ["O", 0.0168, 0.1602, 0.8252], ["O", 0.4174, 0.9127, 0.3028], ["O", 0.9097, 0.9263, 0.5851], ["Si", 0.7116, 0.0291, 0.7727], ["O", 0.9741, 0.5202, 0.7814], ["O", 0.8136, 0.5215, 0.392], ["O", 0.0864, 0.9928, 0.871], ["Si", 0.9316, 0.2219, 0.8206], ["O", 0.9647, 0.741, 0.3566], ["La", 0.5792, 0.7805, 0.4315], ["O", 0.1906, 0.5119, 0.8014], ["O", 0.8652, 0.2556, 0.4474], ["La", 0.7931, 0.5851, 0.4788], ["Si", 0.6705, 0.2217, 0.7095], ["O", 0.1999, 0.3286, 0.6599], ["La", 0.5951, 0.6702, 0.6402], ["O", 0.1388, 0.2005, 0.3498], ["Si", 0.2399, 0.4738, 0.6441], ["O", 0.8674, 0.4416, 0.4926], ["O", 0.0519, 0.3793, 0.3697], ["O", 0.9835, 0.3075, 0.7665], ["O", 0.3291, 0.3642, 0.4438], ["O", 0.3972, 0.2601, 0.3616], ["La", 0.4744, 0.3687, 0.7165], ["O", 0.2575, 0.1705, 0.6923], ["O", 0.7137, 0.8283, 0.5046], ["O", 0.9322, 0.5435, 0.6901], ["O", 0.5055, 0.0477, 0.5809], ["O", 0.3759, 0.5386, 0.6181], ["La", 0.2336, 0.9487, 0.723], ["O", 0.2969, 0.4007, 0.7516], ["O", 0.2157, 0.5878, 0.3266], ["Si", 0.3328, 0.7205, 0.6846], ["La", 0.0646, 0.4642, 0.4505], ["O", 0.3041, 0.0137, 0.375], ["Si", 0.861, 0.1248, 0.5475], ["O", 0.5164, 0.5268, 0.308], ["O", 0.29, 0.5498, 0.4212], ["O", 0.7346, 0.216, 0.6587], ["O", 0.006, 0.7429, 0.5062], ["O", 0.4797, 0.7636, 0.6818], ["Si", 0.3323, 0.4889, 0.4646], ["O", 0.1506, 0.0555, 0.4924], ["La", 0.1086, 0.1985, 0.7455], ["O", 0.5556, 0.7656, 0.3416], ["Si", 0.864, 0.5038, 0.7438], ["O", 0.9677, 0.0289, 0.6762], ["O", 0.4717, 0.2644, 0.5242], ["O", 0.8436, 0.6557, 0.6393], ["Si", 0.5711, 0.747, 0.8096], ["Si", 0.6307, 0.8652, 0.5366], ["O", 0.3631, 0.2772, 0.6082], ["H", 0.3728, 0.1065, 0.2363], ["H", 0.8734, 0.2128, 0.3001], ["H", 0.3215, 0.7968, 0.2166], ["H", 0.0506, 0.4251, 0.2461], ["H", 0.311, 0.9592, 0.8545], ["H", 0.5398, 0.6905, 0.8869], ["H", 0.0332, 0.0301, 0.8675], ["H", 0.4808, 0.3896, 0.918]]}, "structure_after_r2scan": {"lattice_angstrom": [[12.271, 0.0, 0.0], [-6.135, 10.627, 0.0], [0.0, 0.0, 27.693]], "sites_fractional": [["Mo", 0.201, 0.6284, 0.0542], ["Te", 0.8722, 0.2998, 0.9914], ["Te", 0.8726, 0.2997, 0.1184], ["Mo", 0.3718, 0.9709, 0.0549], ["Te", 0.0383, 0.6328, 0.9888], ["Te", 0.04, 0.6339, 0.1205], ["Mo", 0.1995, 0.1276, 0.0546], ["Te", 0.872, 0.7998, 0.9911], ["Te", 0.8728, 0.8006, 0.118], ["Mo", 0.372, 0.4718, 0.0551], ["Te", 0.0384, 0.1335, 0.9885], ["Te", 0.0382, 0.1327, 0.1204], ["Mo", 0.5449, 0.8007, 0.0538], ["Te", 0.2056, 0.4661, 0.9887], ["Te", 0.205, 0.4671, 0.1205], ["Mo", 0.5437, 0.3, 0.0556], ["Te", 0.2056, 0.9661, 0.9887], ["Te", 0.2048, 0.9667, 0.1204], ["Mo", 0.702, 0.6291, 0.055], ["Te", 0.3714, 0.2993, 0.9931], ["Te", 0.3709, 0.2993, 0.1183], ["Mo", 0.8721, 0.971, 0.0544], ["Te", 0.5395, 0.6328, 0.9892], ["Te", 0.5397, 0.6345, 0.1205], ["Mo", 0.7013, 0.1291, 0.055], ["Te", 0.3724, 0.8004, 0.9909], ["Te", 0.3741, 0.7989, 0.1164], ["Mo", 0.8728, 0.4706, 0.0551], ["Te", 0.5388, 0.134, 0.9894], ["Te", 0.5381, 0.1323, 0.121], ["Mo", 0.0432, 0.8, 0.0546], ["Te", 0.7066, 0.4662, 0.9897], ["Te", 0.7065, 0.4672, 0.1209], ["Mo", 0.0433, 0.2999, 0.0548], ["Te", 0.7065, 0.9683, 0.9884], ["Te", 0.7056, 0.9662, 0.1202], ["Si", 0.7221, 0.6781, 0.7509], ["O", 0.6013, 0.6, 0.717], ["Si", 0.061, 0.4796, 0.3239], ["La", 0.9186, 0.1416, 0.3855], ["O", 0.1326, 0.6258, 0.5117], ["Si", 0.9684, 0.0536, 0.616], ["O", 0.0682, 0.7078, 0.6223], ["O", 0.6372, 0.2276, 0.4885], ["Si", 0.1316, 0.7569, 0.5046], ["La", 0.3178, 0.6412, 0.5493], ["O", 0.252, 0.9517, 0.6395], ["O", 0.5014, 0.8545, 0.5045], ["O", 0.7951, 0.5959, 0.7579], ["O", 0.321, 0.2224, 0.8586], ["O", 0.6003, 0.4086, 0.4475], ["O", 0.2402, 0.5729, 0.6884], ["La", 0.5957, 0.0114, 0.3429], ["O", 0.747, 0.3589, 0.7386], ["O", 0.6041, 0.8906, 0.7881], ["La", 0.9128, 0.3827, 0.6178], ["O", 0.3048, 0.7665, 0.6257], ["O", 0.7756, 0.1282, 0.8176], ["O", 0.7678, 0.4331, 0.5938], ["La", 0.4185, 0.9815, 0.4865], ["O", 0.278, 0.8526, 0.2154], ["O", 0.7195, 0.985, 0.3998], ["O", 0.3374, 0.4438, 0.8419], ["O", 0.1194, 0.1378, 0.6049], ["O", 0.0233, 0.388, 0.2755], ["La", 0.2839, 0.4049, 0.3569], ["O", 0.2255, 0.8415, 0.5521], ["O", 0.5501, 0.7946, 0.5834], ["O", 0.7052, 0.6016, 0.5605], ["O", 0.0312, 0.8003, 0.7037], ["O", 0.7084, 0.0168, 0.5543], ["Si", 0.792, 0.296, 0.4886], ["Si", 0.536, 0.2772, 0.474], ["La", 0.5716, 0.97, 0.6359], ["O", 0.2082, 0.4391, 0.5043], ["O", 0.6404, 0.0979, 0.7399], ["O", 0.8087, 0.1488, 0.3178], ["La", 0.5295, 0.2432, 0.6012], ["O", 0.1893, 0.0932, 0.7806], ["Si", 0.0317, 0.4448, 0.7984], ["O", 0.4297, 0.6473, 0.7867], ["O", 0.8171, 0.815, 0.7257], ["Si", 0.4185, 0.3691, 0.8445], ["Si", 0.9422, 0.609, 0.3696], ["O", 0.604, 0.4668, 0.6399], ["Si", 0.212, 0.8253, 0.611], ["Si", 0.7313, 0.5403, 0.6069], ["O", 0.2933, 0.8087, 0.7187], ["O", 0.5249, 0.437, 0.8862], ["O", 0.2244, 0.8357, 0.4605], ["O", 0.5241, 0.2085, 0.6975], ["O", 0.9664, 0.3599, 0.8477], ["O", 0.3003, 0.052, 0.26], ["O", 0.1668, 0.8446, 0.3029], ["O", 0.6726, 0.7128, 0.8], ["O", 0.9323, 0.943, 0.3637], ["O", 0.4547, 0.9043, 0.4108], ["Si", 0.4161, 0.1561, 0.3793], ["La", 0.2614, 0.7847, 0.3708], ["O", 0.1272, 0.4716, 0.6069], ["La", 0.6043, 0.434, 0.3585], ["Si", 0.2219, 0.0852, 0.8367], ["O", 0.72, 0.8997, 0.6598], ["O", 0.5389, 0.5878, 0.3932], ["Si", 0.8224, 0.9365, 0.7007], ["O", 0.4333, 0.164, 0.4398], ["La", 0.2464, 0.2434, 0.5175], ["O", 0.9401, 0.1173, 0.508], ["O", 0.5529, 0.7635, 0.8679], ["Si", 0.311, 0.5052, 0.7941], ["O", 0.914, 0.152, 0.6028], ["O", 0.0526, 0.6317, 0.4072], ["La", 0.1363, 0.024, 0.3305], ["O", 0.5525, 0.1909, 0.3582], ["Si", 0.574, 0.6559, 0.3391], ["La", 0.9408, 0.9171, 0.5013], ["O", 0.8172, 0.7648, 0.4297], ["Si", 0.2358, 0.2318, 0.6399], ["O", 0.8344, 0.2549, 0.5414], ["O", 0.9611, 0.5345, 0.3242], ["O", 0.4414, 0.6036, 0.4925], ["Si", 0.2898, 0.911, 0.2697], ["O", 0.8169, 0.0305, 0.7417], ["O", 0.7307, 0.7115, 0.3374], ["Si", 0.8538, 0.7922, 0.3728], ["O", 0.4895, 0.3773, 0.7949], ["O", 0.2847, 0.9941, 0.8303], ["Si", 0.9694, 0.6909, 0.6653], ["O", 0.0119, 0.1652, 0.8236], ["O", 0.4042, 0.9142, 0.2992], ["O", 0.9055, 0.931, 0.5846], ["Si", 0.7039, 0.033, 0.7728], ["O", 0.9639, 0.5229, 0.7817], ["O", 0.8044, 0.5274, 0.3929], ["O", 0.0983, 0.0173, 0.8708], ["Si", 0.926, 0.2266, 0.8195], ["O", 0.9547, 0.7461, 0.3568], ["La", 0.5714, 0.7865, 0.4298], ["O", 0.1831, 0.5183, 0.8004], ["O", 0.8575, 0.2595, 0.447], ["La", 0.7806, 0.588, 0.4803], ["Si", 0.6605, 0.2246, 0.7097], ["O", 0.1941, 0.3356, 0.6601], ["La", 0.5885, 0.6741, 0.6381], ["O", 0.1278, 0.2012, 0.3494], ["Si", 0.2332, 0.4805, 0.644], ["O", 0.8571, 0.446, 0.4917], ["O", 0.0398, 0.3827, 0.3685], ["O", 0.9773, 0.3124, 0.7653], ["O", 0.3189, 0.3688, 0.4431], ["O", 0.3906, 0.2678, 0.3606], ["La", 0.4698, 0.3751, 0.717], ["O", 0.2517, 0.176, 0.6904], ["O", 0.7057, 0.8336, 0.5031], ["O", 0.9259, 0.5485, 0.6903], ["O", 0.5001, 0.0543, 0.5816], ["O", 0.3682, 0.5445, 0.6172], ["La", 0.2299, 0.9567, 0.7221], ["O", 0.2903, 0.4075, 0.7509], ["O", 0.2048, 0.59, 0.3254], ["Si", 0.328, 0.728, 0.6837], ["La", 0.0556, 0.4678, 0.4498], ["O", 0.2955, 0.0188, 0.3726], ["Si", 0.8538, 0.1305, 0.547], ["O", 0.5035, 0.5284, 0.3069], ["O", 0.2799, 0.5548, 0.42], ["O", 0.7244, 0.2196, 0.6588], ["O", 0.9959, 0.7469, 0.5058], ["O", 0.4748, 0.7713, 0.6803], ["Si", 0.3236, 0.4949, 0.4633], ["O", 0.1427, 0.0605, 0.4916], ["La", 0.1059, 0.2045, 0.7452], ["O", 0.5449, 0.7694, 0.3395], ["Si", 0.855, 0.5076, 0.7435], ["O", 0.9618, 0.0342, 0.676], ["O", 0.4603, 0.2628, 0.523], ["O", 0.8364, 0.6599, 0.6402], ["Si", 0.564, 0.7509, 0.8101], ["Si", 0.6224, 0.8705, 0.5351], ["O", 0.3567, 0.2863, 0.6068], ["H", 0.3519, 0.1037, 0.2339], ["H", 0.8604, 0.2185, 0.2965], ["H", 0.3084, 0.7941, 0.2138], ["H", 0.0322, 0.4289, 0.245], ["H", 0.3136, 0.9672, 0.8575], ["H", 0.546, 0.6953, 0.8875], ["H", 0.0448, 0.0539, 0.8654], ["H", 0.4928, 0.4173, 0.9187]]}, "definitions": "The barrier for holes is the channel's valence edge less the insulator's, and that for electrons is the insulator's conduction edge less the channel's. By our own rule, the glass's valence edge passes over one filled level for every 20 anions, which in oxides usually puts it 0.2 to 0.7 eV under the highest, and with nitrogen can put it further. Its conduction edge passes over up to as many empty levels that are spread over fewer than ten atoms.", "run_times": ["r²SCAN and HSE06 on the channel in our DFT code, 2 runs (3 to 12 atoms): 17 to 235 s each on 16 vCPUs (AMD EPYC, Intel Xeon).", "melt, quench and vibrations of the glass with PET-MAD, 6 runs (112 atoms): 1,949 to 2,708 s each on 4 vCPUs (AMD EPYC).", "r²SCAN relaxation of the glass in our DFT code, 6 runs (112 atoms): 209 to 543 s each on 16 vCPUs (AMD EPYC).", "levels of the glass in our DFT code, once with HSE06 and twice with dielectric-dependent PBE0, 6 runs (112 atoms): 307 to 638 s each on 16 vCPUs (AMD EPYC).", "melt and quench of the film with PET-MAD, 16 runs (152 atoms): 1,329 to 2,670 s each on 4 vCPUs (AMD EPYC, Intel Xeon).", "relaxation of the sheet on the film with PET-MAD and D3, 16 runs (188 atoms): 580 to 954 s each on 4 vCPUs (AMD EPYC).", "r²SCAN+rVV10 relaxation of the stack in our DFT code, 16 runs (188 atoms): 109 to 526 s each on 16 vCPUs (AMD EPYC, Intel Xeon)."]}